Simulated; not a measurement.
{"formula": "Fe", "space_group": "Im-3m", "property": "orbital make-up of the electronic states", "method": {"name": "r²SCAN, with Löwdin's projections of the states", "program": "our DFT code", "known_error": "In our tests on 61 crystals, our DFT code and VASP agreed within 0.05 eV on a centre and 1 point on a share nine times in ten, but another choice of orbitals often changes a share by 10 to 60% of itself, and typically moves a centre by 0.1 eV, or by 0.3 for an early metal's d and 0.7 for a metal's p."}, "notes": ["Our DFT code projects the states on free atoms' orbitals, made orthogonal by Löwdin's method, and our own script averages over energy, so counts and shares are approximate.", "A shell's centre is the mean energy of the middle 80% of its filled states, over all its element's atoms, and its marks are the means around their 10% and 90% points. Its count includes its share of the bonds, so a formally empty shell has one too.", "Energies are from the Fermi level, and states are counted down to −12 eV. A shell may have gaps between its marks, so its centre is a mean and needn't be a level. Weight in a distant band can pull a mark far out, and the centre too.", "Densities of states are of both spins, and are converged to about 5%, except beside narrow peaks and in dips. Those at the Fermi level are averaged over about 0.1 eV, so beside a steep edge they take in its tail.", "The rest of the states lies in shells that aren't named, such as most elements' outer s, or in no orbital, as between the atoms. Most metals' empty p shells aren't projected on, so their neighbours' counts and shares take in part of that weight.", "The remaining notes are on the crystal's structure and ground state.", "r²SCAN can give a metal moments that are too large, or that the real one lacks, and can choose the wrong order."], "caution": "The crystal's structure or ground state is in some doubt; see the notes after the results.", "structure": {"cell": {"a": 2.867}, "sites": [["Fe", "2a", 0, 0, 0]], "relaxed_in": "r²SCAN", "starting_structure": "a calculated one from the Alexandria database"}, "values": {"filled_shells": {"Fe 3d": {"electrons_per_atom": 6.8, "centre_eV": -2.33, "lower_mark_eV": -4.4, "upper_mark_eV": -0.7}}, "states_at_the_fermi_level_per_eV_per_atom": 0.73, "mean_states_per_eV_per_atom_in_ranges_from_the_fermi_level": {"−1.5 to 0 eV": 1.52, "−0.3 to 0 eV": 0.82, "0 to 0.3 eV": 0.69, "0 to 1.5 eV": 0.46}, "shares_at_the_fermi_level_percent": {"Fe 3d": 90, "the rest": 10}, "states_at_the_fermi_level_per_eV_per_atom_of_its_element": {"Fe 3d": 0.65}}, "ground_state": {"method": "r²SCAN", "program": "our DFT code", "energy_above_hull_meV_per_atom": 0, "magnetic_order": "ferromagnetic"}, "notes_on_the_results": {"notes": ["Within 1.5 eV of the Fermi level the density of states, per eV and atom and averaged over about 0.1 eV, is highest (2.01) at −1.00 eV. It stays above half of that from −2.58 to −0.38 eV, which reaches beyond those 1.5 eV. Within 1.5 eV of the Fermi level it is lowest (0.30) at +0.55 eV.", "The remaining notes are on the crystal's structure and ground state.", "The crystal's relaxation moved far from the starting structure.", "The crystal's relaxation began in space group Fmm2 with 3 atoms in the primitive cell, and ended within 0.03 Å of the higher symmetry of space group Im-3m."]}, "run_times": {"this_property": ["Our DFT code, r²SCAN single point with density of states (3 atoms, 15×15×15 k-mesh, 28×28×28 k-mesh for the density of states, spin-polarised): 55 s on 16 vCPUs (Intel Xeon)."]}}